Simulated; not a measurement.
{"series": "Selective deposition: each precursor on amorphous Si₂N₂O with 1.7 NH₂, 3.4 OH and 3.4 NH per nm²", "what_changes": "the precursor", "about": "These values are gathered from the members' own records, and the series may have further members that aren't given here. A pair of members is compared in the methods that have both. The methods disagree on it if two put it in opposite orders, each by more than any stated margin, and it's otherwise too close to tell if one is within that margin. Signs are counted likewise. A percentage is null where the mean size is within the margin. Agreement between methods doesn't show that they're right.", "quantities": [{"quantity": "the whole molecule's adsorption energy, in eV", "methods_and_checks": ["Plane-wave PAW DFT on slabs in the DFT code. Learned potentials proposed the structures, r²SCAN+rVV10 converged them, and any other method is a single point on those. Energies have no zero-point terms. The fastest of the searched reactions is taken for each member, by transition-state theory at 250 °C and 10 Pa, so its sort can change along the series. No rate can exceed the gas's collisions with a site. A star marks what is bound to the surface, and an amorphous face is one small patch, whose sites may not be typical. A product can fall back until its by-product leaves, or until a further step uses it up, which is assumed to take a second. An H atom that splits off an arriving molecule on a metal is assumed not to return. This method's transition states missed our check against measurements: r²SCAN+rVV10 put 18 of 19, mostly of small molecules on silicon and metals, lower against the gas than experiments do, and was off by 0.38 eV on average (76% of their mean size, or 3.7 decades in a rate at 250 °C), and rev-vdW-DF2 by 0.30 eV (59%). A second check judged r²SCAN+rVV10's mean errors by pass marks that we fixed beforehand. Its measurements are mostly of small molecules, and its desorptions mostly of weakly bound ones, near 200 K. The 55 free-energy barriers to desorption from metals were 22% off, mostly too high, which passes, but is no better than guessing one value for all (rev-vdW-DF2 was 30% off, mostly too low, and misses). Without Au and Ag r²SCAN+rVV10's error is 32%, which would miss. The 31 on bare oxides and graphite were 18% off, which passes (rev-vdW-DF2 was 29% off, and misses). The 20 prefactors of desorption were 1.5 decades off, mostly too high, which only just passes, but is no better than guessing one value for all. The 16 free-energy barriers to a first reaction on metals were 26% off, mostly too low, which misses (rev-vdW-DF2 was 26% off, mostly too low, and misses). The 14 free-energy barriers to a layer's decomposition on metals were 51% off, mostly too high, which misses, and is no better than guessing one value for all (rev-vdW-DF2 was 50% off, and misses). The worst was four times too high, in a perfect layer that left its fragments no free site, and 3 more layers gave no value. The 10 chances that a precursor reacts at a collision were 4.2 decades off, too high in 8, which misses, and is no better than guessing one value for all (rev-vdW-DF2 was 4.0 decades off, too high in 8, and misses). About half of those references are our estimates from the dose that saturates a face, whereas the calculation is for its best site. The 12 chances that H₂ or CH₄ reacts at a collision with a metal were 1.6 decades off, too high in 12, which passes (rev-vdW-DF2 was 1.0 decades off, too high in 10, and passes). The 43 full layers' densities were 27% off, which misses. On metals the outcome was right for 42 of 43 molecules that react on heating, and 18 of 27 that leave whole, which misses. Another 5 of its slowest cases hadn't ended. No rate was checked for a precursor of Mo, Ru or Hf, on a native oxide, or for any precursor on a layer. These are calculated steps on ideal slabs, and no forecast of whether or where a film grows, even where the methods agree. A rule that we built on such steps called 22 of 50 published cases of selective deposition rightly (44%), where always saying “no selectivity” gets 25."], "members": [{"member": "AsH₃ [arsine]", "r²SCAN+rVV10": -0.33, "rev-vdW-DF2": -0.26, "optB88-vdW": -0.35, "HSE06-D3(BJ)": -0.39, "ωB97M-V": -0.35}, {"member": "BCl₃ [boron trichloride]", "note": "One of the face's protons moved to, or well towards, another atom under the bound molecule. The binding includes that, and no barrier to it was searched for.", "r²SCAN+rVV10": -1.59, "rev-vdW-DF2": -1.46, "optB88-vdW": -1.58, "HSE06-D3(BJ)": -1.69, "ωB97M-V": -1.56}, {"member": "B₂H₆ [diborane]", "r²SCAN+rVV10": -0.38, "rev-vdW-DF2": -0.35, "optB88-vdW": -0.45, "HSE06-D3(BJ)": -0.41, "ωB97M-V": -0.42}, {"member": "GeCl₄ [germanium tetrachloride]", "note": "One of the face's protons moved to, or well towards, another atom under the bound molecule. The binding includes that, and no barrier to it was searched for.", "r²SCAN+rVV10": -0.75, "rev-vdW-DF2": -0.63, "optB88-vdW": -0.81, "HSE06-D3(BJ)": -0.83, "ωB97M-V": -0.68}, {"member": "GeH₄ [germane]", "r²SCAN+rVV10": -0.3, "rev-vdW-DF2": -0.24, "optB88-vdW": -0.34, "HSE06-D3(BJ)": -0.35, "ωB97M-V": -0.33}, {"member": "Ge₂H₆ [digermane]", "r²SCAN+rVV10": -0.47, "rev-vdW-DF2": -0.41, "optB88-vdW": -0.57, "HSE06-D3(BJ)": -0.61, "ωB97M-V": -0.55}, {"member": "Hf(MeCp)₂Me(OMe) [methoxo(methyl)bis(methylcyclopentadienyl)hafnium]", "r²SCAN+rVV10": -1.14, "optB88-vdW": -1.38, "HSE06-D3(BJ)": -1.29, "ωB97M-V": -1.26}, {"member": "Hf(NEtMe)₄ [tetrakis(ethylmethylamido)hafnium]", "note": "The bound molecule comes within 2.8 Å of its periodic image, so its energy includes that contact.", "r²SCAN+rVV10": -1.35, "rev-vdW-DF2": -1.14, "optB88-vdW": -1.58, "HSE06-D3(BJ)": -1.4, "ωB97M-V": -1.41}, {"member": "Hf(NMe₂)₄ [tetrakis(dimethylamido)hafnium]", "note": "The bound molecule comes within 2.9 Å of its periodic image, so its energy includes that contact. The bound molecule has a bond far longer than in the gas (Hf–N, by 21%), so it's only loosely called whole.", "r²SCAN+rVV10": -1.54, "rev-vdW-DF2": -1.11, "optB88-vdW": -1.45, "HSE06-D3(BJ)": -1.5, "ωB97M-V": -1.7}, {"member": "Hf(OtBu)₄ [tetrakis(tert-butoxo)hafnium]", "note": "The bound molecule comes within 2.1 Å of its periodic image, so its energy includes that contact. The search for poses also met a reacted state at about -1.5 eV in r²SCAN+rVV10, below the bound molecule and every product on the surface that is given. No path to it is given, so the molecule may be held more firmly than these values and rates suggest.", "r²SCAN+rVV10": -1.33, "rev-vdW-DF2": -1.03, "optB88-vdW": -1.61, "HSE06-D3(BJ)": -1.33, "ωB97M-V": -1.5}, {"member": "HfCp(NMe₂)₃ [(cyclopentadienyl)tris(dimethylamido)hafnium]", "r²SCAN+rVV10": -1.01, "rev-vdW-DF2": -0.87, "optB88-vdW": -1.14, "HSE06-D3(BJ)": -1.06, "ωB97M-V": -1.03}, {"member": "Mo(CO)₆ [hexacarbonylmolybdenum]", "r²SCAN+rVV10": -0.63, "rev-vdW-DF2": -0.49, "optB88-vdW": -0.74, "HSE06-D3(BJ)": -0.7, "ωB97M-V": -0.68}, {"member": "Mo(PhEt)₂ [bis(ethylbenzene)molybdenum]", "r²SCAN+rVV10": -0.97, "rev-vdW-DF2": -0.8, "optB88-vdW": -1.13, "HSE06-D3(BJ)": -1.09, "ωB97M-V": -1.1}, {"member": "MoCl₅ [molybdenum pentachloride]", "note": "One of the face's protons moved to, or well towards, another atom under the bound molecule. The binding includes that, and no barrier to it was searched for.", "r²SCAN+rVV10": -2.06, "rev-vdW-DF2": -1.83, "optB88-vdW": -2.07, "HSE06-D3(BJ)": -2.25}, {"member": "MoF₆ [molybdenum hexafluoride]", "note": "One of the face's protons moved to, or well towards, another atom under the bound molecule. The binding includes that, and no barrier to it was searched for.", "r²SCAN+rVV10": -1.29, "rev-vdW-DF2": -1.0, "optB88-vdW": -1.17, "HSE06-D3(BJ)": -1.21, "ωB97M-V": -1.15}, {"member": "MoOCl₄ [tetrachlorooxomolybdenum]", "r²SCAN+rVV10": -1.14, "rev-vdW-DF2": -0.97, "optB88-vdW": -1.21, "HSE06-D3(BJ)": -1.25}, {"member": "PCl₃ [phosphorus trichloride]", "r²SCAN+rVV10": -0.54, "rev-vdW-DF2": -0.51, "optB88-vdW": -0.67, "HSE06-D3(BJ)": -0.64, "ωB97M-V": -0.57}, {"member": "PH₂(tBu) [(tert-butyl)phosphine]", "r²SCAN+rVV10": -0.54, "rev-vdW-DF2": -0.48, "optB88-vdW": -0.65, "HSE06-D3(BJ)": -0.63, "ωB97M-V": -0.58}, {"member": "PH₃ [phosphine]", "r²SCAN+rVV10": -0.34, "rev-vdW-DF2": -0.31, "optB88-vdW": -0.39, "HSE06-D3(BJ)": -0.41, "ωB97M-V": -0.37}, {"member": "Ru(EtCp)₂ [bis(ethylcyclopentadienyl)ruthenium]", "r²SCAN+rVV10": -0.97, "optB88-vdW": -1.14, "HSE06-D3(BJ)": -1.05, "ωB97M-V": -1.05}, {"member": "Ru(PhEt)(Et-chd) [(1-ethyl-1,4-cyclohexadiene)(ethylbenzene)ruthenium]", "note": "D3's coefficients for Ru switch near these structures, by a step of about 0.13 eV for each such atom, so HSE06-D3(BJ)'s values are less sure. ", "r²SCAN+rVV10": -0.98, "optB88-vdW": -1.17, "HSE06-D3(BJ)": -1.08, "ωB97M-V": -1.12}, {"member": "Ru(tmm)(CO)₃ [tricarbonyl(trimethylenemethane)ruthenium]", "r²SCAN+rVV10": -0.73, "rev-vdW-DF2": -0.64, "optB88-vdW": -0.86, "HSE06-D3(BJ)": -0.79, "ωB97M-V": -0.78}, {"member": "RuCp₂ [bis(cyclopentadienyl)ruthenium]", "r²SCAN+rVV10": -0.81, "rev-vdW-DF2": -0.68, "optB88-vdW": -0.9, "HSE06-D3(BJ)": -0.85, "ωB97M-V": -0.87}, {"member": "RuO₄ [ruthenium tetroxide]", "note": "In r²SCAN+rVV10 the bound molecule closes the slab's gap, so part of an electron has probably moved between them, and the binding may depend more than usual on the cell and the functional.", "r²SCAN+rVV10": -0.57, "rev-vdW-DF2": -0.41, "optB88-vdW": -0.57, "HSE06-D3(BJ)": -0.55}, {"member": "SiCl₄ [silicon tetrachloride]", "r²SCAN+rVV10": -0.45, "rev-vdW-DF2": -0.38, "optB88-vdW": -0.55, "HSE06-D3(BJ)": -0.56, "ωB97M-V": -0.49}, {"member": "SiHCl₃ [trichlorosilane]", "note": "One of the face's protons moved to, or well towards, another atom under the bound molecule. The binding includes that, and no barrier to it was searched for.", "r²SCAN+rVV10": -0.54, "rev-vdW-DF2": -0.46, "optB88-vdW": -0.6, "HSE06-D3(BJ)": -0.67, "ωB97M-V": -0.5}, {"member": "SiH₃Cl [chlorosilane]", "r²SCAN+rVV10": -0.45, "rev-vdW-DF2": -0.39, "optB88-vdW": -0.5, "HSE06-D3(BJ)": -0.52, "ωB97M-V": -0.49}, {"member": "SiH₃Me [methylsilane]", "r²SCAN+rVV10": -0.4, "rev-vdW-DF2": -0.35, "optB88-vdW": -0.48, "HSE06-D3(BJ)": -0.48, "ωB97M-V": -0.44}, {"member": "SiH₄ [silane]", "r²SCAN+rVV10": -0.3, "rev-vdW-DF2": -0.25, "optB88-vdW": -0.35, "HSE06-D3(BJ)": -0.35, "ωB97M-V": -0.34}, {"member": "Si₂H₆ [disilane]", "r²SCAN+rVV10": -0.47, "rev-vdW-DF2": -0.42, "optB88-vdW": -0.57, "HSE06-D3(BJ)": -0.59, "ωB97M-V": -0.55}, {"member": "Si₃H₈ [trisilane]", "r²SCAN+rVV10": -0.58, "rev-vdW-DF2": -0.52, "optB88-vdW": -0.72, "HSE06-D3(BJ)": -0.73, "ωB97M-V": -0.69}, {"member": "SnCl₄ [tin tetrachloride]", "r²SCAN+rVV10": -1.39, "rev-vdW-DF2": -1.11, "optB88-vdW": -1.29, "HSE06-D3(BJ)": -1.36, "ωB97M-V": -1.32}]}, {"quantity": "the energy of the fastest reaction's top, from the reactants, in eV", "methods_and_checks": ["Plane-wave PAW DFT on slabs in the DFT code. Learned potentials proposed the structures, r²SCAN+rVV10 converged them, and any other method is a single point on those. Energies have no zero-point terms. The fastest of the searched reactions is taken for each member, by transition-state theory at 250 °C and 10 Pa, so its sort can change along the series. No rate can exceed the gas's collisions with a site. A star marks what is bound to the surface, and an amorphous face is one small patch, whose sites may not be typical. A product can fall back until its by-product leaves, or until a further step uses it up, which is assumed to take a second. An H atom that splits off an arriving molecule on a metal is assumed not to return. This method's transition states missed our check against measurements: r²SCAN+rVV10 put 18 of 19, mostly of small molecules on silicon and metals, lower against the gas than experiments do, and was off by 0.38 eV on average (76% of their mean size, or 3.7 decades in a rate at 250 °C), and rev-vdW-DF2 by 0.30 eV (59%). A second check judged r²SCAN+rVV10's mean errors by pass marks that we fixed beforehand. Its measurements are mostly of small molecules, and its desorptions mostly of weakly bound ones, near 200 K. The 55 free-energy barriers to desorption from metals were 22% off, mostly too high, which passes, but is no better than guessing one value for all (rev-vdW-DF2 was 30% off, mostly too low, and misses). Without Au and Ag r²SCAN+rVV10's error is 32%, which would miss. The 31 on bare oxides and graphite were 18% off, which passes (rev-vdW-DF2 was 29% off, and misses). The 20 prefactors of desorption were 1.5 decades off, mostly too high, which only just passes, but is no better than guessing one value for all. The 16 free-energy barriers to a first reaction on metals were 26% off, mostly too low, which misses (rev-vdW-DF2 was 26% off, mostly too low, and misses). The 14 free-energy barriers to a layer's decomposition on metals were 51% off, mostly too high, which misses, and is no better than guessing one value for all (rev-vdW-DF2 was 50% off, and misses). The worst was four times too high, in a perfect layer that left its fragments no free site, and 3 more layers gave no value. The 10 chances that a precursor reacts at a collision were 4.2 decades off, too high in 8, which misses, and is no better than guessing one value for all (rev-vdW-DF2 was 4.0 decades off, too high in 8, and misses). About half of those references are our estimates from the dose that saturates a face, whereas the calculation is for its best site. The 12 chances that H₂ or CH₄ reacts at a collision with a metal were 1.6 decades off, too high in 12, which passes (rev-vdW-DF2 was 1.0 decades off, too high in 10, and passes). The 43 full layers' densities were 27% off, which misses. On metals the outcome was right for 42 of 43 molecules that react on heating, and 18 of 27 that leave whole, which misses. Another 5 of its slowest cases hadn't ended. No rate was checked for a precursor of Mo, Ru or Hf, on a native oxide, or for any precursor on a layer. These are calculated steps on ideal slabs, and no forecast of whether or where a film grows, even where the methods agree. A rule that we built on such steps called 22 of 50 published cases of selective deposition rightly (44%), where always saying “no selectivity” gets 25."], "members": [{"member": "AsH₃ [arsine]", "note": "AsH₃ → AsH₂* + H*, with the H going to the face's N or O, opening one of the face's Si–N bonds.", "r²SCAN+rVV10": 1.43, "rev-vdW-DF2": 1.42, "optB88-vdW": 1.4, "HSE06-D3(BJ)": 1.35, "ωB97M-V": 1.53}, {"member": "BCl₃ [boron trichloride]", "note": "O–H* + BCl₃ → O–BCl₂* + HCl. Its path starts from a form in which a proton has moved. The one way there that DFT traced has a saddle above the rest of its path, at about -0.89 eV in r²SCAN+rVV10. The bound molecule lies behind that too, so it counts in the rate from the gas, but not in the barrier from there. Another way might be lower. At its path's end the HCl has given its proton to another atom, so its desorption energy includes its forming again. In r²SCAN+rVV10 its products lie 0.53 eV above that top, which can matter more to its rate. One of the face's protons moved to, or well towards, another atom under the bound molecule. The binding includes that, and no barrier to it was searched for.", "r²SCAN+rVV10": -1.33, "rev-vdW-DF2": -1.2, "optB88-vdW": -1.35, "HSE06-D3(BJ)": -1.36, "ωB97M-V": -1.28}, {"member": "B₂H₆ [diborane]", "note": "O–H* + B₂H₆ → O–BH₂* + BH₃* + H₂, with further changes of bonds. Another proposed path, which might be lower, came to nothing in DFT. Bonds other than its own changed too, and the energies include that.", "r²SCAN+rVV10": 0.46, "rev-vdW-DF2": 0.45, "optB88-vdW": 0.4, "HSE06-D3(BJ)": 0.45, "ωB97M-V": 0.53}, {"member": "GeCl₄ [germanium tetrachloride]", "note": "N–H* + GeCl₄ → N–GeCl₃* + HCl. One of the face's protons moved to, or well towards, another atom under the bound molecule. The binding includes that, and no barrier to it was searched for.", "r²SCAN+rVV10": -0.03, "rev-vdW-DF2": 0.06, "optB88-vdW": -0.1, "HSE06-D3(BJ)": -0.12, "ωB97M-V": 0.06}, {"member": "GeH₄ [germane]", "note": "O–H* + GeH₄ → O–GeH₃* + H₂.", "r²SCAN+rVV10": 1.36, "rev-vdW-DF2": 1.24, "optB88-vdW": 1.14, "HSE06-D3(BJ)": 1.34, "ωB97M-V": 1.43}, {"member": "Ge₂H₆ [digermane]", "note": "O–H* + Ge₂H₆ → O–GeH₂(GeH₃)* + H₂.", "r²SCAN+rVV10": 1.25, "rev-vdW-DF2": 1.22, "optB88-vdW": 1.08, "HSE06-D3(BJ)": 1.22, "ωB97M-V": 1.35}, {"member": "Hf(MeCp)₂Me(OMe) [methoxo(methyl)bis(methylcyclopentadienyl)hafnium]", "note": "O–H* + Hf(MeCp)₂Me(OMe) → O–Hf(MeCp)₂Me* + MeOH.", "r²SCAN+rVV10": -0.52, "rev-vdW-DF2": -0.38, "optB88-vdW": -0.68, "HSE06-D3(BJ)": -0.61, "ωB97M-V": -0.56}, {"member": "Hf(NEtMe)₄ [tetrakis(ethylmethylamido)hafnium]", "note": "O–H* + Hf(NEtMe)₄ → O–Hf(NEtMe)₃* + HNEtMe. A path with no barrier was found. The bound molecule comes within 2.8 Å of its periodic image, so its energy includes that contact."}, {"member": "Hf(NMe₂)₄ [tetrakis(dimethylamido)hafnium]", "note": "O–H* + Hf(NMe₂)₄ → O–Hf(NMe₂)₃* + HNMe₂, with further changes of bonds. Bonds other than its own changed too, and the energies include that. The bound molecule comes within 2.9 Å of its periodic image, so its energy includes that contact. The bound molecule has a bond far longer than in the gas (Hf–N, by 21%), so it's only loosely called whole.", "r²SCAN+rVV10": -1.49, "rev-vdW-DF2": -1.14, "optB88-vdW": -1.51, "HSE06-D3(BJ)": -1.45, "ωB97M-V": -1.7}, {"member": "Hf(OtBu)₄ [tetrakis(tert-butoxo)hafnium]", "note": "O–H* + Hf(OtBu)₄ → O–Hf(OtBu)₃* + tBuOH. The bound molecule comes within 2.1 Å of its periodic image, so its energy includes that contact. The search for poses also met a reacted state at about -1.5 eV in r²SCAN+rVV10, below the bound molecule and every product on the surface that is given. No path to it is given, so the molecule may be held more firmly than these values and rates suggest.", "r²SCAN+rVV10": -0.99, "rev-vdW-DF2": -0.72, "optB88-vdW": -1.28, "HSE06-D3(BJ)": -1.0, "ωB97M-V": -1.09}, {"member": "HfCp(NMe₂)₃ [(cyclopentadienyl)tris(dimethylamido)hafnium]", "note": "O–H* + HfCp(NMe₂)₃ → O–Hf(C₅H₅)(NMe₂)₂* + HNMe₂.", "r²SCAN+rVV10": -0.92, "rev-vdW-DF2": -0.79, "optB88-vdW": -1.06, "HSE06-D3(BJ)": -0.95, "ωB97M-V": -0.89}, {"member": "Mo(CO)₆ [hexacarbonylmolybdenum]", "note": "Mo(CO)₆ → Mo(CO)₅* + CO.", "r²SCAN+rVV10": 0.57, "rev-vdW-DF2": 0.71, "optB88-vdW": 0.42, "HSE06-D3(BJ)": 0.52, "ωB97M-V": 0.54}, {"member": "Mo(PhEt)₂ [bis(ethylbenzene)molybdenum]", "note": "O–H* + Mo(PhEt)₂ → O–Mo(PhEt)(PhEt·H)*. Its saddle is DFT's version of a proposed path's top, and wasn't joined to the reactants and the product, so a higher one may lie on the way. ", "r²SCAN+rVV10": 0.47, "rev-vdW-DF2": 0.58, "optB88-vdW": 0.19, "HSE06-D3(BJ)": 0.59, "ωB97M-V": 0.68}, {"member": "MoCl₅ [molybdenum pentachloride]", "note": "O–H* + MoCl₅ → O–MoCl₄* + HCl. Its saddle is very loose, or another motion's. One of the face's protons moved to, or well towards, another atom under the bound molecule. The binding includes that, and no barrier to it was searched for.", "r²SCAN+rVV10": -0.86, "rev-vdW-DF2": -0.72, "optB88-vdW": -0.94, "HSE06-D3(BJ)": -1.08}, {"member": "MoF₆ [molybdenum hexafluoride]", "note": "O–H* + MoF₆ → O–MoF₅* + HF. The bound molecule, or a like form of it, lies on its path, past a saddle at -0.54 eV in r²SCAN+rVV10. That saddle counts in the rate from the gas and in desorption, though another way in might be lower. The top that is given is the highest after it, and its vibrations are estimated. In r²SCAN+rVV10 its products lie 0.32 eV above that top, which can matter more to its rate. One of the face's protons moved to, or well towards, another atom under the bound molecule. The binding includes that, and no barrier to it was searched for.", "r²SCAN+rVV10": -0.89, "rev-vdW-DF2": -0.67, "optB88-vdW": -0.83, "HSE06-D3(BJ)": -0.95}, {"member": "MoOCl₄ [tetrachlorooxomolybdenum]", "note": "O–H* + MoOCl₄ → O–MoOCl₃* + HCl. At its path's end the HCl has given its proton to another atom, so its desorption energy includes its forming again. In r²SCAN+rVV10 its products lie 0.24 eV above that top, which can matter more to its rate.", "r²SCAN+rVV10": -0.71, "rev-vdW-DF2": -0.6, "optB88-vdW": -0.79, "HSE06-D3(BJ)": -0.76}, {"member": "PCl₃ [phosphorus trichloride]", "note": "N–H* + PCl₃ → N–PCl₂* + HCl. One of its bonds parts where no saddle was located, so its saddle is that of another stage. At its path's end the HCl has given its proton to another atom, so its desorption energy includes its forming again.", "r²SCAN+rVV10": 0.38, "rev-vdW-DF2": 0.37, "optB88-vdW": 0.23, "HSE06-D3(BJ)": 0.37, "ωB97M-V": 0.52}, {"member": "PH₂(tBu) [(tert-butyl)phosphine]", "note": "PH₂(tBu) → C₄H₁₀P* + H*, by P–H scission, with the H going to the face's N or O, opening one of the face's Si–N bonds.", "r²SCAN+rVV10": 1.21, "rev-vdW-DF2": 1.37, "optB88-vdW": 1.22, "HSE06-D3(BJ)": 1.11, "ωB97M-V": 1.38}, {"member": "PH₃ [phosphine]", "note": "PH₃ → PH₂* + H*, with the H going to the face's N or O, opening one of the face's Si–N bonds.", "r²SCAN+rVV10": 1.51, "rev-vdW-DF2": 1.46, "optB88-vdW": 1.46, "HSE06-D3(BJ)": 1.43, "ωB97M-V": 1.63}, {"member": "Ru(EtCp)₂ [bis(ethylcyclopentadienyl)ruthenium]", "note": "N–H* + Ru(EtCp)₂ → N–Ru(EtCp)* + EtCpH. Its rate, and any one energy for its whole equation, let the by-product leave as the product takes its settled form, which has more bonds to the face. No barrier to that was searched for, so the rate is an upper limit. In r²SCAN+rVV10 its products lie 0.81 eV above that top, which can matter more to its rate.", "r²SCAN+rVV10": 1.27, "rev-vdW-DF2": 1.32, "optB88-vdW": 0.97, "HSE06-D3(BJ)": 1.4, "ωB97M-V": 1.6}, {"member": "Ru(PhEt)(Et-chd) [(1-ethyl-1,4-cyclohexadiene)(ethylbenzene)ruthenium]", "note": "O–H* + Ru(PhEt)(Et-chd) → O–Ru(PhEt)(Et-chd·H)*. D3's coefficients for Ru switch near these structures, by a step of about 0.13 eV for each such atom, so HSE06-D3(BJ)'s values are less sure. ", "r²SCAN+rVV10": 0.58, "rev-vdW-DF2": 0.7, "optB88-vdW": 0.36, "HSE06-D3(BJ)": 0.66, "ωB97M-V": 0.65}, {"member": "Ru(tmm)(CO)₃ [tricarbonyl(trimethylenemethane)ruthenium]", "note": "O–H* + Ru(tmm)(CO)₃ → O–Ru(CO)₃(tmm·H)*.", "r²SCAN+rVV10": 0.3, "rev-vdW-DF2": 0.41, "optB88-vdW": 0.11, "HSE06-D3(BJ)": 0.35, "ωB97M-V": 0.48}, {"member": "RuCp₂ [bis(cyclopentadienyl)ruthenium]", "note": "O–H* + RuCp₂ → O–Ru(C₅H₅)* + CpH. In r²SCAN+rVV10 its products lie 0.84 eV above that top, which can matter more to its rate.", "r²SCAN+rVV10": 1.47, "rev-vdW-DF2": 1.45, "optB88-vdW": 1.23, "HSE06-D3(BJ)": 1.65, "ωB97M-V": 1.81}, {"member": "RuO₄ [ruthenium tetroxide]", "note": "O–H* + RuO₄ → O–RuO₃(OH)*. In r²SCAN+rVV10 the bound molecule closes the slab's gap, so part of an electron has probably moved between them, and the binding may depend more than usual on the cell and the functional.", "r²SCAN+rVV10": 0.51, "rev-vdW-DF2": 0.6, "optB88-vdW": 0.46, "HSE06-D3(BJ)": 0.82}, {"member": "SiCl₄ [silicon tetrachloride]", "note": "O–H* + SiCl₄ → O–SiCl₃* + HCl.", "r²SCAN+rVV10": 0.06, "rev-vdW-DF2": 0.14, "optB88-vdW": -0.03, "HSE06-D3(BJ)": -0.06, "ωB97M-V": 0.03}, {"member": "SiHCl₃ [trichlorosilane]", "note": "O–H* + SiHCl₃ → O–SiHCl₂* + HCl. The bound molecule, or a like form of it, lies on its path, past a saddle at -0.21 eV in r²SCAN+rVV10. That saddle counts in the rate from the gas and in desorption, though another way in might be lower. The top that is given is the highest after it, and its vibrations are estimated. At its path's end the HCl has given its proton to another atom, so its desorption energy includes its forming again. One of the face's protons moved to, or well towards, another atom under the bound molecule. The binding includes that, and no barrier to it was searched for.", "r²SCAN+rVV10": -0.35, "rev-vdW-DF2": -0.29, "optB88-vdW": -0.42, "HSE06-D3(BJ)": -0.49, "ωB97M-V": -0.25}, {"member": "SiH₃Cl [chlorosilane]", "note": "O–H* + SiH₃Cl → O–SiH₃* + HCl.", "r²SCAN+rVV10": 0.2, "rev-vdW-DF2": 0.26, "optB88-vdW": 0.17, "HSE06-D3(BJ)": 0.11, "ωB97M-V": 0.19}, {"member": "SiH₃Me [methylsilane]", "note": "O–H* + SiH₃Me → O–SiH₂Me* + H₂.", "r²SCAN+rVV10": 0.97, "rev-vdW-DF2": 0.98, "optB88-vdW": 0.92, "HSE06-D3(BJ)": 0.91, "ωB97M-V": 1.07}, {"member": "SiH₄ [silane]", "note": "O–H* + SiH₄ → O–SiH₃* + H₂.", "r²SCAN+rVV10": 1.08, "rev-vdW-DF2": 1.1, "optB88-vdW": 1.06, "HSE06-D3(BJ)": 1.03, "ωB97M-V": 1.2}, {"member": "Si₂H₆ [disilane]", "note": "O–H* + Si₂H₆ → O–SiH₂(SiH₃)* + H₂.", "r²SCAN+rVV10": 0.97, "rev-vdW-DF2": 0.96, "optB88-vdW": 0.88, "HSE06-D3(BJ)": 0.87, "ωB97M-V": 1.06}, {"member": "Si₃H₈ [trisilane]", "note": "O–H* + Si₃H₈ → O–SiH(SiH₃)₂* + H₂.", "r²SCAN+rVV10": 0.89, "rev-vdW-DF2": 0.89, "optB88-vdW": 0.76, "HSE06-D3(BJ)": 0.74, "ωB97M-V": 0.92}, {"member": "SnCl₄ [tin tetrachloride]", "note": "N–H* + SnCl₄ → N–SnCl₃* + HCl. Its saddle is that of one stage of the reaction, and wasn't joined to the reactants and the product, so a higher one may lie on the way. In r²SCAN+rVV10 its products lie 0.60 eV above that top, which can matter more to its rate.", "r²SCAN+rVV10": -0.51, "rev-vdW-DF2": -0.27, "optB88-vdW": -0.43, "HSE06-D3(BJ)": -0.49, "ωB97M-V": -0.34}]}, {"quantity": "the fastest reaction's barrier from the bound molecule, in eV"}, {"quantity": "the fastest reaction's effective free-energy barrier G at 250 °C and 10 Pa, in eV, such that its rate for a site is (kT/h) exp(−G/kT)"}]}